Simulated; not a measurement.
{"series": "surface segregation, as the face changes (dopant: B; its sublattice: Si sites; crystal: 4H-SiC; cover: H)", "what_changes": "the face", "about": "These values are gathered from the members' own records, and the series may have further members that aren't given here. A pair of members is compared in the methods that have both. The methods disagree on it if two put it in opposite orders, each by more than any stated margin, and it's otherwise too close to tell if one is within that margin. Signs are counted likewise. A percentage is null where the mean size is within the margin. Agreement between methods doesn't show that they're right.", "quantities": [{"quantity": "the segregation energy from a deep layer to the lowest site in the outermost layer of the atoms that it replaces, with any cover left in place, in eV", "methods_and_checks": ["Plane-wave PAW DFT on slabs in the DFT code, with no zero-point terms. The structures were relaxed with r²SCAN+rVV10, and any other method is a single point on those. This sort of step missed our check against measurements. Against 6 measured segregation enthalpies on Si(001) and Ge(001), r²SCAN+rVV10 was off by 0.29 eV on average (53% of their mean size), and too low in 4. On the same structures the error was 0.30 eV (53%) in HSE06-D3(BJ), 0.26 eV (47%) in rev-vdW-DF2, 0.28 eV (51%) in RPBE. Of 9 differences over 0.3 eV between those cases, r²SCAN+rVV10 had the right sign in 8, and was off by 0.39 eV (72%) on average. The references are all one laboratory's, from growth that may not have reached equilibrium, and no compound was checked. RPBE has no dispersion term, so can put a state that dispersion binds, as it does a large adsorbed molecule, far too high. The methods' agreement is therefore also counted without it. "], "members": [{"member": "(000-1)", "r²SCAN+rVV10": -0.34, "HSE06-D3(BJ)": -0.44, "rev-vdW-DF2": -0.35, "RPBE": -0.34}, {"member": "(0001)", "r²SCAN+rVV10": -0.17, "HSE06-D3(BJ)": -0.26, "rev-vdW-DF2": -0.15, "RPBE": -0.19}, {"member": "(11-20)", "note": "Its own record lists a doubt. The program warned of one of its states in HSE06-D3(BJ).", "r²SCAN+rVV10": -0.74, "HSE06-D3(BJ)": -1.02, "rev-vdW-DF2": -0.61, "RPBE": -0.61}], "agreement": {"margin": 0.03, "all methods but RPBE": {"on_each_member's_sign": {"agree": 3, "disagree": 0}, "on_each_pair's_order": {"agree": 3, "disagree": 0}}, "all methods": {"on_each_member's_sign": {"agree": 3, "disagree": 0}, "on_each_pair's_order": {"agree": 3, "disagree": 0}}, "HSE06-D3(BJ) against r²SCAN+rVV10": {"on_each_member's_sign": {"agree": 3, "disagree": 0}, "on_each_pair's_order": {"agree": 3, "disagree": 0}, "mean_difference": -0.157, "mean_absolute_difference_as_percent_of_the_mean_size": 37.6, "mean_absolute_difference_in_changes_between_members_as_percent_of_their_mean_size": 33.3}, "rev-vdW-DF2 against r²SCAN+rVV10": {"on_each_member's_sign": {"agree": 3, "disagree": 0}, "on_each_pair's_order": {"agree": 3, "disagree": 0}, "mean_difference": 0.0467, "mean_absolute_difference_as_percent_of_the_mean_size": 12.8, "mean_absolute_difference_in_changes_between_members_as_percent_of_their_mean_size": 24.6}, "RPBE against r²SCAN+rVV10": {"on_each_member's_sign": {"agree": 3, "disagree": 0}, "on_each_pair's_order": {"agree": 3, "disagree": 0}, "mean_difference": 0.0367, "mean_absolute_difference_as_percent_of_the_mean_size": 12.0, "mean_absolute_difference_in_changes_between_members_as_percent_of_their_mean_size": 26.3}}}, {"quantity": "the segregation energy from a deep layer to the lowest site in the second outermost layer of the atoms that it replaces, with any cover left in place, in eV", "methods_and_checks": ["Plane-wave PAW DFT on slabs in the DFT code, with no zero-point terms. The structures were relaxed with r²SCAN+rVV10, and any other method is a single point on those. This sort of step missed our check against measurements. Against 6 measured segregation enthalpies on Si(001) and Ge(001), r²SCAN+rVV10 was off by 0.29 eV on average (53% of their mean size), and too low in 4. On the same structures the error was 0.30 eV (53%) in HSE06-D3(BJ), 0.26 eV (47%) in rev-vdW-DF2, 0.28 eV (51%) in RPBE. Of 9 differences over 0.3 eV between those cases, r²SCAN+rVV10 had the right sign in 8, and was off by 0.39 eV (72%) on average. The references are all one laboratory's, from growth that may not have reached equilibrium, and no compound was checked. RPBE has no dispersion term, so can put a state that dispersion binds, as it does a large adsorbed molecule, far too high. The methods' agreement is therefore also counted without it. "], "members": [{"member": "(000-1)", "r²SCAN+rVV10": -0.01, "HSE06-D3(BJ)": -0.02, "rev-vdW-DF2": -0.01, "RPBE": -0.01}, {"member": "(0001)", "r²SCAN+rVV10": 0.05, "HSE06-D3(BJ)": 0.03, "rev-vdW-DF2": 0.04, "RPBE": 0.04}, {"member": "(11-20)", "note": "Its own record lists a doubt. The program warned of one of its states in HSE06-D3(BJ).", "r²SCAN+rVV10": -0.16, "HSE06-D3(BJ)": -0.48, "rev-vdW-DF2": 0.04, "RPBE": 0.05}], "agreement": {"margin": 0.03, "all methods but RPBE": {"on_each_member's_sign": {"agree": 0, "disagree": 1, "too_close_to_tell": 2}, "on_each_pair's_order": {"agree": 1, "disagree": 1, "too_close_to_tell": 1}}, "all methods": {"on_each_member's_sign": {"agree": 0, "disagree": 1, "too_close_to_tell": 2}, "on_each_pair's_order": {"agree": 1, "disagree": 1, "too_close_to_tell": 1}}, "HSE06-D3(BJ) against r²SCAN+rVV10": {"on_each_member's_sign": {"agree": 1, "disagree": 0, "too_close_to_tell": 2}, "on_each_pair's_order": {"agree": 3, "disagree": 0}, "mean_difference": -0.117, "mean_absolute_difference_as_percent_of_the_mean_size": 159.1, "mean_absolute_difference_in_changes_between_members_as_percent_of_their_mean_size": 147.6}, "rev-vdW-DF2 against r²SCAN+rVV10": {"on_each_member's_sign": {"agree": 1, "disagree": 1, "too_close_to_tell": 1}, "on_each_pair's_order": {"agree": 1, "disagree": 1, "too_close_to_tell": 1}, "mean_difference": 0.0633, "mean_absolute_difference_as_percent_of_the_mean_size": 95.5, "mean_absolute_difference_in_changes_between_members_as_percent_of_their_mean_size": 100.0}, "RPBE against r²SCAN+rVV10": {"on_each_member's_sign": {"agree": 1, "disagree": 1, "too_close_to_tell": 1}, "on_each_pair's_order": {"agree": 1, "disagree": 1, "too_close_to_tell": 1}, "mean_difference": 0.0667, "mean_absolute_difference_as_percent_of_the_mean_size": 100.0, "mean_absolute_difference_in_changes_between_members_as_percent_of_their_mean_size": 104.8}}}, {"quantity": "the segregation energy from a deep layer to a bare top site, whose covering atom goes to the gas as half a molecule, in eV", "methods_and_checks": ["Plane-wave PAW DFT on slabs in the DFT code, with no zero-point terms. The structures were relaxed with r²SCAN+rVV10, and any other method is a single point on those. This sort of step missed our check against measurements. Against 6 measured segregation enthalpies on Si(001) and Ge(001), r²SCAN+rVV10 was off by 0.29 eV on average (53% of their mean size), and too low in 4. On the same structures the error was 0.30 eV (53%) in HSE06-D3(BJ), 0.26 eV (47%) in rev-vdW-DF2, 0.28 eV (51%) in RPBE. Of 9 differences over 0.3 eV between those cases, r²SCAN+rVV10 had the right sign in 8, and was off by 0.39 eV (72%) on average. The references are all one laboratory's, from growth that may not have reached equilibrium, and no compound was checked. RPBE has no dispersion term, so can put a state that dispersion binds, as it does a large adsorbed molecule, far too high. The methods' agreement is therefore also counted without it. "], "members": [{"member": "(0001)", "r²SCAN+rVV10": -1.57, "HSE06-D3(BJ)": -2.09, "rev-vdW-DF2": -1.38, "RPBE": -1.57}, {"member": "(11-20)", "note": "Its own record lists a doubt. The program warned of one of its states in HSE06-D3(BJ).", "r²SCAN+rVV10": -2.05, "HSE06-D3(BJ)": -2.54, "rev-vdW-DF2": -1.83, "RPBE": -1.99}], "agreement": {"margin": 0.03, "all methods but RPBE": {"on_each_member's_sign": {"agree": 2, "disagree": 0}, "on_each_pair's_order": {"agree": 1, "disagree": 0}}, "all methods": {"on_each_member's_sign": {"agree": 2, "disagree": 0}, "on_each_pair's_order": {"agree": 1, "disagree": 0}}, "HSE06-D3(BJ) against r²SCAN+rVV10": {"on_each_member's_sign": {"agree": 2, "disagree": 0}, "on_each_pair's_order": {"agree": 1, "disagree": 0}, "mean_difference": -0.505, "mean_absolute_difference_as_percent_of_the_mean_size": 27.9, "mean_absolute_difference_in_changes_between_members_as_percent_of_their_mean_size": 6.2}, "rev-vdW-DF2 against r²SCAN+rVV10": {"on_each_member's_sign": {"agree": 2, "disagree": 0}, "on_each_pair's_order": {"agree": 1, "disagree": 0}, "mean_difference": 0.205, "mean_absolute_difference_as_percent_of_the_mean_size": 11.3, "mean_absolute_difference_in_changes_between_members_as_percent_of_their_mean_size": 6.2}, "RPBE against r²SCAN+rVV10": {"on_each_member's_sign": {"agree": 2, "disagree": 0}, "on_each_pair's_order": {"agree": 1, "disagree": 0}, "mean_difference": 0.03, "mean_absolute_difference_as_percent_of_the_mean_size": 1.7, "mean_absolute_difference_in_changes_between_members_as_percent_of_their_mean_size": 12.5}}}]}